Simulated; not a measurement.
{"formula": "Fe2Ti3P6O24Te", "space_group": "P1", "property": "magnetic ground state among collinear orders", "method": {"name": "r²SCAN+U (U = 2.5 eV on Fe and 1.4 eV on Ti)", "program": "dft", "known_error": "On oxides and halides with a U in our tests, it told rightly whether a magnet has a net moment or is an antiferromagnet in 158 of 184, missed measured ordered moments by 0.3 μB on average, and gave an order to 10 of 11 that really have none. Its competing phases and elements may have used any of our builds. Put on one zero, their energies agreed within 0.13 meV per atom in nine of ten, but about one magnetic run in fifty ended in another state."}, "notes": ["The moments are spins alone, and a site's is that within a sphere whose radius is about 0.4 of its atom's shortest bond.", "A label such as Fe1 counts that element's sites, in the structure's order.", "The values with spin–orbit coupling rest on a further run, with no atom moved and the spins started along c. All the others leave it out.", "In our tests on oxides, the gap in r²SCAN with a U missed measured ones by 0.5 eV on average, and was about as often too wide as too narrow.", "With a U, an order of the d orbitals can distort a crystal far more than it really does."], "caution": "Some of these results are doubtful; see the notes after them.", "values": {"magnetic_order": "ferrimagnetic", "kind_of_order_is_decided_in_this_method": false, "net_moment_μB_per_formula_unit": 6.0, "magnetisation_T": 0.15, "site_moments_μB": {"Fe1": 3.49, "Fe2": 3.53, "Ti1": -0.68, "Ti3": -0.68, "O6": 0.03}, "with_spin_orbit": {"sizes_of_spin_moments_μB": {"Fe": 3.51, "Ti": {"from": 0.03, "to": 0.68}}, "net_spin_moment_μB_per_formula_unit": 6.0}, "without_it_on_the_same_k_points": {"sizes_of_spin_moments_μB": {"Fe": 3.51, "Ti": {"from": 0.03, "to": 0.68}}, "net_spin_moment_μB_per_formula_unit": 6.0}, "list_of_orders": [{"order": "spins opposed in all of the Fe1–Ti1 pairs at 2.86 Å, all of the Fe1–Ti3 pairs at 5.04 Å, none of the Fe2–Ti1 pairs at 5.04 Å and none at 5.07 Å", "energy_meV_per_magnetic_atom": -6.8}, {"order": "spins opposed in all of the Fe1–Ti1 pairs at 2.86 Å, none of the Fe1–Ti3 pairs at 5.04 Å, none of the Fe2–Ti1 pairs at 5.04 Å and none at 5.07 Å", "energy_meV_per_magnetic_atom": -6.7}, {"order": "spins opposed in all of the Fe1–Ti1 pairs at 2.86 Å, none of the Fe1–Ti3 pairs at 5.04 Å, all of the Fe2–Ti1 pairs at 5.04 Å and all at 5.07 Å", "energy_meV_per_magnetic_atom": -6.7}, {"order": "the ground state's order (spins opposed in all of the Fe1–Ti1 pairs at 2.86 Å, all of the Fe1–Ti3 pairs at 5.04 Å, all of the Fe2–Ti1 pairs at 5.04 Å and all at 5.07 Å)", "energy_meV_per_magnetic_atom": -6.7}, {"order": "parallel spins", "energy_meV_per_magnetic_atom": 0}]}, "structure": {"cell": {"a": 8.452, "b": 8.508, "c": 8.532, "alpha": 61.63, "beta": 61.89, "gamma": 61.89}, "sites": [["Fe", "1a", 0, 0, 0], ["Fe", "1a", 0.4969, 0.504, 0.4969], ["Ti", "1a", 0.1396, 0.1406, 0.1373], ["Ti", "1a", 0.3479, 0.3474, 0.352], ["Ti", "1a", 0.6446, 0.6477, 0.6439], ["P", "1a", 0.0628, 0.447, 0.7421], ["P", "1a", 0.2418, 0.9478, 0.5429], ["P", "1a", 0.4429, 0.7433, 0.0639], ["P", "1a", 0.5413, 0.2457, 0.9499], ["P", "1a", 0.7423, 0.0595, 0.4414], ["P", "1a", 0.944, 0.5374, 0.249], ["O", "1a", 0.0564, 0.2587, 0.9021], ["O", "1a", 0.0647, 0.589, 0.8041], ["O", "1a", 0.0762, 0.9395, 0.7392], ["O", "1a", 0.1083, 0.4882, 0.3125], ["O", "1a", 0.1797, 0.9816, 0.3877], ["O", "1a", 0.2512, 0.9019, 0.0561], ["O", "1a", 0.257, 0.414, 0.5858], ["O", "1a", 0.2996, 0.113, 0.5018], ["O", "1a", 0.389, 0.1823, 0.9754], ["O", "1a", 0.3995, 0.7586, 0.5717], ["O", "1a", 0.4051, 0.5824, 0.2523], ["O", "1a", 0.4888, 0.3024, 0.1189], ["O", "1a", 0.5258, 0.6789, 0.8962], ["O", "1a", 0.5696, 0.4063, 0.7636], ["O", "1a", 0.5763, 0.8057, 0.0788], ["O", "1a", 0.5832, 0.2515, 0.4123], ["O", "1a", 0.6732, 0.8975, 0.5033], ["O", "1a", 0.7383, 0.0819, 0.9451], ["O", "1a", 0.7527, 0.5642, 0.4057], ["O", "1a", 0.8055, 0.0513, 0.5868], ["O", "1a", 0.9001, 0.5208, 0.6709], ["O", "1a", 0.9012, 0.0623, 0.2516], ["O", "1a", 0.9415, 0.7334, 0.0847], ["O", "1a", 0.9756, 0.3871, 0.1818], ["Te", "1a", 0.8466, 0.8423, 0.8527]], "relaxed_in": "r²SCAN+U (U = 2.5 eV on Fe and 1.4 eV on Ti)", "starting_structure": "a calculated one from the Materials Project"}, "ground_state": {"method": "r²SCAN+U", "program": "dft", "energy_above_hull_meV_per_atom": 89}, "notes_on_the_results": {"notes": ["By their coarse meshes of k-points, the list's energies can be several meV off.", "The crystal's relaxation moved far from the starting structure.", "The crystal's relaxation began in space group R3 with 36 atoms in the primitive cell, and didn't keep that symmetry.", "The magnetic order is undecided, since the lowest states are too close to rank with confidence. One of them has opposed spins and no net moment, and the values are for another. Spins are opposed in all of the Fe1–Ti1 pairs at 2.86 Å and in all of the Fe2–Ti3 pairs at 3.00 Å.", "No state is clearly lower than this one, of those found from 33 collinear starts. The list's distances and energies, per magnetic atom, are from rougher runs with fewer k-points, on the structure relaxed from parallel spins. With the two compared states relaxed and with the full k-points, this state lies 8.7 meV per magnetic atom below parallel spins. The list leaves out further states, from −6.7 up. The atoms that count as magnetic here are all of the Fe and 2/3 of the Ti.", "The electrons with a U may settle in several states, and this is the lowest that a search found in this cell. The orbitals with a U have less symmetry than the starting structure, and the atoms were free to follow."]}}